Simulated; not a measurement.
{"formula": "Ba3Au2Al7", "space_group": "R-3m", "property": "Bader charges", "method": {"name": "r²SCAN, with Bader's analysis of the density", "program": "our DFT code", "known_error": "In our tests on over 100 crystals, our DFT code's and VASP's mean charges of an element differed by 0.01 e in the median, and by about 0.3 e at most, in perchlorates, where our DFT code's match a calculation with all the electrons."}, "notes": ["Sites are numbered by element in the order of the structure's list, and are given only where an element's atoms differ by 0.05 e or more.", "A Bader charge is not an oxidation state: in a salt it's usually smaller, and in an alloy it also counts how the atoms share the space.", "Our own script averages the atoms' charges, and gives any maximum of the density on a bond between two like atoms of a non-metal or metalloid to those atoms.", "Electrons between the atoms, as in an electride, count as an atom's unless the density has a maximum there.", "The values leave out spin–orbit coupling."], "values": {"mean_charges_e": {"Ba": 1.07, "Au": -2.13, "Al": 0.15}, "charges_of_unlike_sites_e": {"Ba1": 1.21, "Ba2": 1.0, "Al1": -0.42, "Al2": 0.25}, "mean_basin_volumes_Å3": {"Ba": 26.1, "Au": 30.5, "Al": 20.5}}, "structure": {"cell": {"a": 5.971, "c": 27.484}, "sites": [["Ba", "3a", 0, 0, 0], ["Ba", "6c", 0, 0, 0.1444], ["Au", "6c", 0, 0, 0.3369], ["Al", "3b", 0, 0, 0.5], ["Al", "18h", 0.1627, 0.8373, 0.2571]], "relaxed_in": "r²SCAN", "starting_structure": "a calculated one from the Alexandria database"}, "ground_state": {"method": "r²SCAN", "program": "our DFT code", "energy_above_hull_meV_per_atom": 101, "magnetic_order": "none"}, "run_times": {"this_property": ["Our DFT code, r²SCAN single point with Bader charges (12 atoms, 338 k-points): 30 s on 4 vCPUs (Intel Xeon)."]}}